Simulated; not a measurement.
{"formula": "MgPd8Al2", "space_group": "Immm", "property": "Bader charges", "method": {"name": "r²SCAN, with Bader's analysis of the density", "program": "our DFT code", "known_error": "In our tests on over 100 crystals, our DFT code's and VASP's mean charges of an element differed by 0.01 e in the median, and by about 0.3 e at most, in perchlorates, where our DFT code's match a calculation with all the electrons."}, "notes": ["Sites are numbered by element in the order of the structure's list, and are given only where an element's atoms differ by 0.05 e or more.", "A Bader charge is not an oxidation state: in a salt it's usually smaller, and in an alloy it also counts how the atoms share the space.", "Our own script averages the atoms' charges, and gives any maximum of the density on a bond between two like atoms of a non-metal or metalloid to those atoms.", "Electrons between the atoms, as in an electride, count as an atom's unless the density has a maximum there."], "values": {"mean_charges_e": {"Mg": 1.61, "Pd": -0.68, "Al": 1.91}, "charges_of_unlike_sites_e": {"Pd1": -0.54, "Pd2": -0.54, "Pd3": -0.82}, "mean_basin_volumes_Å3": {"Mg": 5.3, "Pd": 18.5, "Al": 6.1}}, "structure": {"cell": {"a": 4.051, "b": 6.923, "c": 11.82}, "sites": [["Mg", "2a", 0, 0, 0], ["Pd", "4h", 0, 0.1919, 0.5], ["Pd", "4j", 0.5, 0, 0.1464], ["Pd", "8l", 0, 0.2826, 0.1618], ["Al", "4i", 0, 0, 0.3052]], "relaxed_in": "r²SCAN", "starting_structure": "a calculated one from the Alexandria database"}, "ground_state": {"method": "r²SCAN", "program": "our DFT code", "energy_above_hull_meV_per_atom": 38, "magnetic_order": "none"}, "run_times": {"this_property": ["Our DFT code, r²SCAN single point with Bader charges (11 atoms, 540 k-points): 41 s on 4 vCPUs (AMD EPYC)."]}}